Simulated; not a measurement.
{"formula": "Li2SrPbCl6", "space_group": "R3", "property": "band gap", "method": {"name": "HSE06, without phonons or spin–orbit coupling, but for the values that name the coupling", "program": "dft", "known_error": "In our tests on ten halides of Tl or Pb, HSE06 without spin–orbit coupling missed the measured gap by 0.3 eV on average, either way."}, "notes": ["The change that spin–orbit coupling makes to the gap is from HSE06 made self-consistent with it.", "In our tests on five halides of Tl or Pb, HSE06's gap with the coupling was 0.4 to 1.0 eV narrower than the measured one.", "Coordinates of k are in the reciprocal axes of the conventional cell."], "values": {"band_gap_eV": 4.89, "gap_type": "direct", "valence_top_at": "zone-boundary point k = (0, 0, 1.5)", "conduction_bottom_at": "zone-boundary point k = (0, 0, 1.5)", "least_direct_gap_eV": 4.89, "band_gap_with_spin_orbit_eV": 4.39, "least_direct_gap_with_spin_orbit_eV": 4.39}, "structure": {"cell": {"a": 6.879, "c": 17.308}, "sites": [["Li", "3a", 0, 0, 0], ["Li", "3a", 0, 0, 0.4965], ["Sr", "3a", 0, 0, 0.2136], ["Pb", "3a", 0, 0, 0.7105], ["Cl", "9b", 0.0059, 0.5966, 0.7574], ["Cl", "9b", 0.0086, 0.4081, 0.2587]], "relaxed_in": "r²SCAN+rVV10", "starting_structure": "a calculated one from the Alexandria database"}, "ground_state": {"method": "r²SCAN+rVV10", "program": "dft", "energy_above_hull_meV_per_atom": 47, "band_gap_eV": 4.22, "band_gap_with_spin_orbit_eV": 3.71, "magnetic_order": "none"}, "run_times": {"this_property": ["HSE06 single point with band energies, 2 runs (10 atoms): 19 s (3×3×3 k-mesh, bands at 4 k-points) and 21 s (16 k-points, bands at 3 k-points) on 16 vCPUs (Intel Xeon).", "HSE06+SOC single point with band energies (10 atoms, 16 k-points, bands at 3 k-points): 1.8 min on 16 vCPUs (Intel Xeon).", "Together these used 40 vCPU-minutes."]}}